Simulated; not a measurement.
{"formula": "Ni9Se8", "space_group": "Fm-3m", "property": "electric field gradients and quadrupole couplings", "method": {"name": "r²SCAN", "program": "our DFT code", "known_error": "In our tests on 74 crystals, none a known magnet or with a U, 83 quadrupole couplings lay typically 10% from the measured ones, but small ones can be far off, and in four salts with nearly degenerate d orbitals Fe's Mössbauer splittings were mostly 1.6 to 3 times too large."}, "notes": ["The gradients are for atoms at rest. Vzz is the tensor's principal value of largest size. A coupling is the size of eQVzz/h, for the isotope's tabulated quadrupole moment Q (Stone, IAEA, INDC(NDS)-0833, 2021). A site's number counts its element's sites in the structure's order.", "The gradients are those of the magnetic state, whose order, uneven filling of the orbitals or slight distortion can give a site a gradient or an asymmetry that the structure's symmetry forbids. Where it makes a site's atoms differ, the largest is given. An NQR line leaves out the hyperfine field of that order, which would split it.", "The remaining notes are on the crystal's structure and ground state.", "r²SCAN can give a metal moments that are too large, or that the real one lacks, and can choose the wrong order."], "caution": "Some of these results are doubtful; see the notes after them.", "structure": {"cell": {"a": 10.485}, "sites": [["Ni", "4a", 0, 0, 0], ["Ni", "32f", 0.3765, 0.3765, 0.3765], ["Se", "8c", 0.25, 0.25, 0.25], ["Se", "24e", 0.2396, 0, 0]], "relaxed_in": "r²SCAN", "starting_structure": "a calculated one from the Open Quantum Materials Database"}, "values": {"sites": {"Ni1": {"Vzz_1e21_V_per_m2": 0.0}, "Ni2": {"Vzz_1e21_V_per_m2": -4.55, "asymmetry": 0.0, "Vzz_axis": "along ⟨111⟩ (towards a neighbouring Se)", "isotope": "61Ni", "quadrupole_coupling_size_MHz": 17.8, "highest_NQR_line_MHz": 8.91}, "Se1": {"Vzz_1e21_V_per_m2": 0.0}, "Se2": {"Vzz_1e21_V_per_m2": -3.89, "asymmetry": 0.0}}}, "ground_state": {"method": "r²SCAN", "program": "our DFT code", "energy_above_hull_meV_per_atom": 22, "magnetic_order": "ferromagnetic"}, "notes_on_the_results": {"notes": ["By Löwdin's projections, Ni2's d orbitals hold 8.85 electrons, and dxy + dx²−y² − (dxz + dyz)/2 − dz² is −0.11, with z along the axis of Vzz. These counts move charge from anions to cations, so they compare only between sites with like neighbours, and to about 0.03 electron. A positive imbalance makes Vzz more positive, but uneven p orbitals, which aren't counted, often outweigh it.", "The gradient at Ni2 is less sure than the known error says. In our repeats of gradients over 0.3 × 10²¹ V/m² that passed our other checks, our DFT code's and VASP's sizes differed by over a quarter at 17 of 48 sites of Ni and 12 of 44 of Ir, against 4% of all others.", "At Se2, a coarser mesh of k-points may change the gradient by up to a quarter, or by 0.04 × 10²¹ V/m² where it is small.", "The remaining notes are on the crystal's structure and ground state.", "Learned potentials relaxed some other structures of this formula and put them higher, and DFT didn't calculate them, so one may still be lower.", "The Ni ions lie on a symmetry axis and, by a rough count from the net moment, may have their d level partly filled. Uniform strains that split it led to no clearly lower state, but no run started from a Jahn–Teller distortion that alternates from ion to ion. So r²SCAN could have missed a gap that needs such a distortion, or an order of the orbitals or charges."]}, "run_times": {"this_property": ["Our DFT code, r²SCAN single point with electric field gradients, 2 runs (17 atoms, spin-polarised): 21 s (7×7×7 k-mesh) and 71 s (9×9×9 k-mesh) on 16 vCPUs.", "Our DFT code, r²SCAN single point (17 atoms, 432 k-points, spin-polarised): 59 s on 16 vCPUs (Intel Xeon).", "Together these used 40 vCPU-minutes."]}}